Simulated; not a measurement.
{"material": "amorphous Hf₇₆La₁₄Al₁₀ oxide", "family": "amorphous high-κ oxides", "design": {"base": "Hf", "second": "Al", "second_percent": 10, "third": "La", "third_percent": 14, "fourth": null, "fourth_percent": 0, "nitrogen": 0}, "nominal_atomic_percent": {"Al": 3.47, "Hf": 26.39, "La": 4.86, "O": 65.28}, "method": "The learned potential PET-MAD-S 1.6 cooled 6 melts of about 98 atoms (starting temperature 4300 to 4500 K) at 94 to 99 K/ps, with its pressure corrected to DFT's, to 45% of their starting temperature, and then to 300 K in a few ps. r²SCAN+rVV10 then relaxed each glass's atoms and volume at 0 K. Springs kept the hot anions from pairing. So fast a quench leaves more disorder than a real glass has, and the composition may really crystallise or unmix. VASP then calculated the cells in r²SCAN+rVV10 at one k-point, without spin. A cell counts as relaxed if no force is over 0.15 eV/Å. A learned potential proposes how the ions follow a strain or a field, and directions in which it slides are pinned. That can leave one cell's modulus a fifth too high. The moduli are Voigt's averages, an upper bound. Neighbours are counted within 1.32 times the cation's usual distance to its three nearest anions, and their means are over the cations. The mean bond length averages each kind of bond's median. The formation energy is from the elements' crystals and molecules, whose runs had their own cutoff and k-meshes, with no correction. The electrons' responses are plain r²SCAN's. The spectrum is of independent electrons on a finer mesh, with the empty bands raised by HSE06's shift. Tauc's line is fitted where α is 30,000 to 200,000 per cm, and no gap is given where it ends well below the cells' lowest transitions. The index is at 633 nm, from ε∞ in a finite field, with that spectrum's dispersion.", "check_against_measurements": {"summary": "Against measurements on dense films and bulk glasses of oxides and oxynitrides, this method's mean error, and its root-mean-square error in a change, were: density 1% low and 5% (45 cases); Young's modulus 18% low and 21% (29 cases); index 1% high and 3% (34 cases); dielectric constant κ 3% low and 37% (76 cases); Tauc gap 13% low and 23% (31 cases, and 1 with no value). Over amorphous materials of all sorts, they were 1% high and 2% for 50 bond lengths, and 1% high and 13% for 53 coordination numbers. No formation energy or thermal conductivity was compared.", "properties": {"density": {"bar": "met", "least_change_taken_as_resolved": "12%"}, "Young's modulus": {"bar": "missed, with an error in a change of 21% (23% among films), against a bar of 11% and 64% for predicting no change", "least_change_taken_as_resolved": "26%"}, "refractive index": {"bar": "missed, with an error in a change of 4.1% among films, against a bar of 3.5% and 19% for predicting no change", "least_change_taken_as_resolved": "7%"}, "dielectric constant κ": {"bar": "missed, with an error in a change of 37% (45% among films), against a bar of 15% and 90% for predicting no change", "least_change_taken_as_resolved": "57%"}, "Tauc gap": {"bar": "missed, with an error in a change of 23%, against a bar of 9% and 39% for predicting no change", "least_change_taken_as_resolved": "26%"}, "mean bond length": {"bar": "missed, with an error in a change of 2.7% among films, against a bar of 2% and 22% for predicting no change", "least_change_taken_as_resolved": "4%"}, "mean coordination number": {"bar": "missed, with an error in a change of 13% (15% among films), against a bar of 10% and 69% for predicting no change", "least_change_taken_as_resolved": "17%"}}}, "density_g_per_cm3": {"mean": 8.511, "standard_error": 0.034, "cells": 6}, "youngs_modulus_gpa": {"mean": 143.409, "standard_error": 3.901, "cells": 6}, "refractive_index": {"mean": 2.047, "standard_error": 0.005, "cells": 4}, "static_dielectric_constant": {"mean": 18.486, "standard_error": 1.266, "cells": 4}, "tauc_gap_ev": {"mean": 5.539, "standard_error": 0.044, "cells": 4}, "mean_coordination": {"mean": 6.328, "standard_error": 0.018, "cells": 6}, "mean_bond_length_angstrom": {"mean": 2.151, "standard_error": 0.004, "cells": 6}, "formation_energy_ev_per_atom": {"mean": -3.706, "standard_error": 0.005, "cells": 6}, "reuss_lower_bound_on_youngs_modulus_gpa": 134.195, "neighbours": {"Al": {"O": {"number": 4.65, "median_distance_angstrom": 1.826}}, "Hf": {"O": {"number": 6.276, "median_distance_angstrom": 2.1}}, "La": {"O": {"number": 7.821, "median_distance_angstrom": 2.514}}, "O": {"Al": {"number": 0.242, "median_distance_angstrom": 1.826}, "Hf": {"number": 2.549, "median_distance_angstrom": 2.1}, "La": {"number": 0.57, "median_distance_angstrom": 2.514}}}, "spectrum": {"note": "Near and below the gap it includes the defect states that so fast a quench leaves.", "photon_energy_ev": [4.5, 5.0, 5.5, 6.0, 6.5, 7.0, 7.5, 8.0, 8.5], "epsilon_2": [0.0, 0.0, 0.036, 0.31, 1.195, 2.605, 3.9, 4.741, 5.021]}, "notes_on_the_results": {"remarks": ["HSE06's highest filled and lowest empty levels at Γ, which may be a defect's, lie 5.25, 5.50, 5.43, 5.18 eV apart in the cells. It puts the six levels on each side of the gap 1.13 eV further apart, on average, than r²SCAN does.", "Tauc's line is fitted to the cells' mean r²SCAN spectrum of independent electrons, raised by that much, where α is 30,000 to 200,000 cm⁻¹. α first reaches 10,000 cm⁻¹ at 5.70 eV and 100,000 cm⁻¹ at 6.35 eV.", "The cells' own indices are 2.060, 2.044, 2.034, 2.050, and those cells' mean density is 8.479 g/cm³."]}, "run_times": ["melt and quench on the learned potential PET-MAD-S 1.6 (with VASP's single points, to correct its pressure), 6 runs (98 atoms): 3,869 to 9,129 s each on 4 vCPUs (AMD EPYC, Intel Xeon).", "r²SCAN+rVV10 relaxation in VASP, 6 runs (98 atoms): 571 to 8,582 s each on 16 vCPUs (AMD EPYC).", "r²SCAN response to a field in VASP, 4 runs (98 atoms): 1,157 to 2,468 s each on 16 vCPUs (AMD EPYC, Intel Xeon).", "r²SCAN+rVV10 force constants in VASP, 4 runs (98 atoms): 894 to 2,501 s each on 16 vCPUs (AMD EPYC).", "r²SCAN+rVV10 elastic constants in VASP, 6 runs (98 atoms): 1,133 to 1,639 s each on 16 vCPUs (AMD EPYC).", "HSE06 levels in VASP, 4 runs (98 atoms): 209 to 453 s each on 16 vCPUs (AMD EPYC, Intel Xeon).", "r²SCAN optical spectrum in VASP, 4 runs (98 atoms): 553 to 1,128 s each on 16 vCPUs (AMD EPYC, Intel Xeon)."]}